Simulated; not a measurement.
{"formula": "Sr2Ni4Sn3Ge", "space_group": "P-4m2", "property": "Bader charges", "method": {"name": "r²SCAN, with Bader's analysis of the density", "program": "our DFT code", "known_error": "In our tests on over 100 crystals, our DFT code's and VASP's mean charges of an element differed by 0.01 e in the median, and by about 0.3 e at most, in perchlorates, where our DFT code's match a calculation with all the electrons."}, "notes": ["Sites are numbered by element in the order of the structure's list, and are given only where an element's atoms differ by 0.05 e or more.", "A Bader charge is not an oxidation state: in a salt it's usually smaller, and in an alloy it also counts how the atoms share the space.", "Our own script averages the atoms' charges, and gives any maximum of the density on a bond between two like atoms of a non-metal or metalloid to those atoms.", "Electrons between the atoms, as in an electride, count as an atom's unless the density has a maximum there.", "The values leave out spin–orbit coupling."], "values": {"mean_charges_e": {"Sr": 1.38, "Ni": -0.5, "Sn": -0.13, "Ge": -0.35}, "charges_of_unlike_sites_e": {"Ni1": -0.45, "Ni2": -0.45, "Ni3": -0.56, "Sn1": 0.03, "Sn2": -0.2}, "mean_basin_volumes_Å3": {"Sr": 18.3, "Ni": 17.3, "Sn": 24.3, "Ge": 21.1}}, "structure": {"cell": {"a": 4.417, "c": 10.225}, "sites": [["Sr", "2g", 0, 0.5, 0.251], ["Ni", "1a", 0, 0, 0], ["Ni", "1b", 0.5, 0.5, 0], ["Ni", "2g", 0, 0.5, 0.6189], ["Sn", "1c", 0.5, 0.5, 0.5], ["Sn", "2g", 0, 0.5, 0.8765], ["Ge", "1d", 0, 0, 0.5]], "relaxed_in": "r²SCAN", "starting_structure": "a calculated one from the Alexandria database"}, "ground_state": {"method": "r²SCAN", "program": "our DFT code", "energy_above_hull_meV_per_atom": 73, "magnetic_order": "none"}, "run_times": {"this_property": ["Our DFT code, r²SCAN single point with Bader charges (10 atoms, 432 k-points): 51 s on 4 vCPUs (AMD EPYC)."]}}